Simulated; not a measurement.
{"series": "Interstitial C at the perfect screw dislocation (glide set) in diamond-cubic elements", "what_changes": "the host", "about": "These values are gathered from the members' own records, and the series may have further members that aren't given here. A pair of members is compared in the methods that have both. The methods disagree on it if two put it in opposite orders, each by more than any stated margin, and it's otherwise too close to tell if one is within that margin. Signs are counted likewise. A percentage is null where the mean size is within the margin. Agreement between methods doesn't show that they're right.", "quantities": [{"quantity": "the binding energy at the best place found, with the Fermi level at mid-gap unless a note says otherwise, in eV (positive for attraction)", "methods_and_checks": ["Plane-wave PAW DFT, on periodic arrays of dislocations 1 to 4 nm apart. r²SCAN relaxed the structures, and the other methods are single points. This kind of calculation missed its small check against measurements. In Si, r²SCAN binds neutral O 44% and neutral B 90% more strongly than measured, and neutral Au 53% more weakly, though measurements average over sites. A weaker check of sites, mostly against images of nitride alloys, passed with 9 of 10: in eight cases in GaN, AlN and diamond (four from one experiment) r²SCAN puts the solute on the observed side of the core, as its size alone would, and in GaN it picks the dislocation that gathers more Al, but not the one that gathers more Mg. Binding energies in other hosts, and the charge levels, are unchecked."], "members": [{"member": "Si", "r²SCAN": 2.17, "HSE06": 2.26, "dielectric-dependent r²SCAN hybrid": 2.17}, {"member": "Ge", "note": "Its Fermi level is 48% of the way up the gap. In r²SCAN the clean cell would itself take up charge at that Fermi level, so the neutral line isn't the true reference there. Its record lists other doubts.", "r²SCAN": 2.32, "HSE06": 2.44, "dielectric-dependent r²SCAN hybrid": 2.32}], "agreement": {"margin": 0.03, "all methods": {"on_each_member's_sign": {"agree": 2, "disagree": 0}, "on_each_pair's_order": {"agree": 1, "disagree": 0}}, "HSE06 against r²SCAN": {"on_each_member's_sign": {"agree": 2, "disagree": 0}, "on_each_pair's_order": {"agree": 1, "disagree": 0}, "mean_difference": 0.105, "mean_absolute_difference_as_percent_of_the_mean_size": 4.7, "mean_absolute_difference_in_changes_between_members_as_percent_of_their_mean_size": 20.0}, "dielectric-dependent r²SCAN hybrid against r²SCAN": {"on_each_member's_sign": {"agree": 2, "disagree": 0}, "on_each_pair's_order": {"agree": 1, "disagree": 0}, "mean_difference": 0.0, "mean_absolute_difference_as_percent_of_the_mean_size": 0.0, "mean_absolute_difference_in_changes_between_members_as_percent_of_their_mean_size": 0.0}}}]}